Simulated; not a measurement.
{"formula": "GaF3", "space_group": "R-3c", "property": "orbital make-up of the electronic states", "method": {"name": "r²SCAN, with Löwdin's projections of the states", "program": "our DFT code", "known_error": "In our tests on 61 crystals, our DFT code and VASP agreed within 0.05 eV on a centre and 1 point on a share nine times in ten, but another choice of orbitals often changes a share by 10 to 60% of itself, and typically moves a centre by 0.1 eV, or by 0.3 for an early metal's d and 0.7 for a metal's p."}, "notes": ["Our DFT code projects the states on free atoms' orbitals, made orthogonal by Löwdin's method, and our own script averages over energy, so counts and shares are approximate.", "A shell's centre is the mean energy of the middle 80% of its filled states, over all its element's atoms, and its marks are the means around their 10% and 90% points. Its count includes its share of the bonds, so a formally empty shell has one too.", "What a shell has below the lowest energy that is counted, as in the 2s bands of N, O and F, is left out, so its count can be short.", "Energies are from the valence-band top, and states are counted down to −12 eV, or −17 for Ga 4s. A shell may have gaps between its marks, so its centre is a mean and needn't be a level. Weight in a distant band can pull a mark far out, and the centre too.", "The shares of the highest filled and the lowest empty state are means over any states that are degenerate with them. Those within 0.3 eV can differ, since a flatter band nearby can outweigh that state.", "The rest of the states lies in shells that aren't named, such as most elements' outer s, or in no orbital, as between the atoms.", "The remaining notes are on the crystal's structure and ground state.", "The gap of a halide in r²SCAN is typically 25 to 35% too narrow, by our tests."], "values": {"filled_shells": {"Ga 4s": {"electrons_per_atom": 0.4, "centre_eV": -5.15, "lower_mark_eV": -6.2, "upper_mark_eV": -3.4}, "Ga 4p": {"electrons_per_atom": 0.6, "centre_eV": -2.92, "lower_mark_eV": -4.5, "upper_mark_eV": -1.6}, "F 2p": {"electrons_per_atom": 5.6, "centre_eV": -1.36, "lower_mark_eV": -4.2, "upper_mark_eV": -0.2}}, "shares_within_0.3_eV_of_the_valence_band_top_percent": {"F 2p": 99, "the rest": 1}, "shares_within_0.3_eV_of_the_conduction_band_bottom_percent": {"Ga 4s": 71, "F 2p": 8, "Ga 4p": 3, "the rest": 18}, "shares_of_the_highest_filled_state_percent": {"F 2p": 100}, "shares_of_the_lowest_empty_state_percent": {"Ga 4s": 75, "F 2p": 7, "the rest": 18}}, "structure": {"cell": {"a": 4.937, "c": 13.103}, "sites": [["Ga", "6b", 0, 0, 0], ["F", "18e", 0.3807, 0, 0.25]], "relaxed_in": "r²SCAN", "starting_structure": "a measured one from the Crystallography Open Database"}, "ground_state": {"method": "r²SCAN", "program": "our DFT code", "energy_above_hull_meV_per_atom": 0, "magnetic_order": "none"}, "run_times": {"this_property": ["Our DFT code, r²SCAN single point with density of states (8 atoms, 6×6×6 k-mesh, 14×14×14 k-mesh for the density of states): 8 s on 16 vCPUs (Intel Xeon)."]}}